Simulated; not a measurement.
{"property": "core-level binding energies and their shifts (XPS)", "surface": "bare monoclinic HfO₂(-111)", "species": "GaEt3 (triethylgallium), adsorbed whole. Its Ga is bonded to 1 O of the surface; 1 of its C is bonded to 1 Hf of the surface; 1 of its H is bonded to 1 Hf of the surface.", "structure_from": "r²SCAN+rVV10 in our DFT code relaxed it, after a search with a learned potential. It's the lowest structure found in which the adsorbate stays whole, and its reactions, which may lead lower, weren't searched for. In that functional it lies at -1.91 eV from the clean slab and the free adsorbate.", "series": ["Core levels after adsorption of compounds of Ga on bare monoclinic HfO₂(-111), changing the ligands", "Core levels after adsorption of GaEt3 on bare oxides, changing the oxide", "Core levels after adsorption of GaEt3 on monoclinic HfO₂(-111), changing how the surface is ended"], "slab": "The slab was cut from the bulk crystal, with 3 trilayers, of which the lowest is held. Its back is bare and relaxed. Here its cell has 72 O, 36 Hf, Ga, 6 C and 15 H in all, on 1.31 nm², which makes 0.76 of the added species per nm².", "definition": "A binding energy is the energy that takes one electron out of that atom's core shell, with the other electrons relaxed and the nuclei held, as in the main line of an X-ray photoelectron spectrum (XPS). It counts from the clean face's vacuum level, with the substrate's own lines held where they are on the clean face, as spectra are aligned in practice. A measured spectrum counts from the sample's Fermi level, and so lies several eV lower, so it's the distances between the lines here, the substrate's included, that compare with one. A shift is this line less the other, so that a positive one is a higher binding energy. Its initial-state part is the change in the depth of the shell's Kohn–Sham level without a hole, and its final-state part is the rest, which is negative where the hole is better screened. Satellites, multiplets and vibrations are left out.", "method": "Plane-wave PAW DFT in VASP 6.6.1, in r²SCAN, HSE06 and PBEsol, all on that one structure, with a cutoff of 450 eV, real-space projectors, Gaussian smearing of 0.05 eV, the Γ point, and the Coulomb kernel cut off across the vacuum. The PAW files are O, Hf_sv_GW, Ga_d, C and H. Each energy is the difference of two self-consistent total energies, with and without the hole (ΔSCF). The hole is spherical and has no spin, and the rest of the core is frozen. The runs have no spin. The electron leaves the slab. Our own classical correction turns the thin slab, with a hole in every cell, into a thick solid with one hole. It treats the hole as a charge in a layered dielectric (after Komsa and Pasquarello, Phys. Rev. Lett. 110, 095505, 2013), whose permittivity is the slab's own answer to a field in r²SCAN. With a hole the bands' fillings are held, with few or no empty bands, so VASP's warnings of too few bands and of their order are expected. The energy is minimised until a step gains under 3 meV, or for at most 16 steps (twice, if those still gain over 30), in PBEsol from the ground state's orbitals, and then in each other functional from the last one's. That aims at the state which grows out of the ground state, though where the hole pulls an empty level down, electrons can drift into it. Charges are Bader's, from critic2, and count the hole's own. They're only a rough guide to a shift, since a hole makes its atom's basin swell, and the border between two atoms of one element moves easily. So a species' gain of Bader electrons overstates what the hole draws from the slab, most of all where its atom is bonded to the surface. A bond here is a distance within about 0.4 Å of the sum of two covalent radii.", "scale": "The calculation gives only differences, so each functional is made to match one measured line of each element, which no shift depends on: Ga 2p3/2 at 1116.4 eV from the Fermi level in gallium (as given by the X-Ray Data Booklet), with HSE06 made to match r²SCAN on GaMe3 gas instead; C 1s at 290.84 eV in CH4 gas (as given by Wang and Chong, 2025); Hf 4f7/2 at 14.2 eV from the Fermi level in hafnium (as given by the X-Ray Data Booklet), with HSE06 made to match r²SCAN on HfCl4 gas instead; O 1s at 539.9 eV in H2O gas (as given by Ozaki et al., 2016). ", "known_errors": "Our lab check was on OH, water and small molecules on oxides, half of them on TiO₂. r²SCAN missed 14 measured shifts between two lines of one element in one sample by 0.30 eV on average, or 11% of their mean size (HSE06 by 0.31 eV and PBEsol by 0.29 eV), and by 1.1 at most, and had the right sign in 14 of the 14 of 0.2 eV or more. It missed 4 distances between lines of unlike elements by 0.34 eV on average, or 0.16% (HSE06 by 0.26 eV and PBEsol by 0.53 eV), and by 0.5 at most. That met our own marks. It had no case like this one, with such a species on this sort of substrate, so these values' errors may be larger. A transition metal's own line in a compound is less sure: r²SCAN missed 6 measured shifts of Ti, Cr, Fe and Co between gases by 0.45 eV on average, or 18% (HSE06 by 0.30 eV). The scale of Ga and Hf is set in a metallic crystal, and carries over to other materials less well. On such scales r²SCAN's binding energies of gases were off from measurements by -0.1 to +0.1 eV for Sn, -1.2 to -0.3 eV for Ti, -1.1 to -0.3 eV for Cr, +0.3 to +0.4 eV for Fe and +0.2 to +0.9 eV for Co (at most 0.3%), and no other element was tested. A distance between such a line and another element's has that error too, and shifts between like compounds should be surer. On the molecules by which we chose the PAW files, r²SCAN's shifts differed on average from those of all-electron PySCF, whose whole core relaxes, by 0.04 eV for Ga (2%; 4 molecules; 0.29 eV in the final-state part alone), 0.05 eV for C (1%; 10 molecules; 0.03 eV in the final-state part alone), 0.04 eV for Hf (2%; 3 molecules; 0.25 eV in the final-state part alone) and 0.03 eV for O (2%; 8 molecules; 0.05 eV in the final-state part alone). In tests on a few insulators and semiconductors, a line moved by 0.03 eV on average and 0.16 at most with the holes twice as far apart, at the same coverage (21 holes, in PBEsol); by 0.03 eV on average and 0.10 at most with a thicker slab (9 holes, in PBEsol); by 0.01 eV on average and 0.08 at most with a finer k-mesh (15 holes, in PBEsol); by 0.03 eV on average and 0.13 at most with a cutoff of 600 eV and exact projectors (9 holes, in r²SCAN). Between our thin slabs of one compound, the distance of the substrate's own lines from each other varies by up to about 0.4 eV (0.7 in SrTiO₃). No shift of a surface species from a free molecule was checked against measurements, and such a one also has the error of the face's vacuum level. The lines are for this coverage, and include the field of the species in the other cells. In three PBEsol tests outside metals, a quarter of the coverage moved a line by 0.14 to 0.37 eV, or 14 to 27% of the species' change to the vacuum level. A line also depends on its structure: bonds 0.02 Å shorter moved one molecule's Hf 4f by 0.22 eV.", "substrate": {"about": "Its own lines are of a hole on one atom near the clean slab's middle, which is only 4 Å under its outermost atoms, moved by their initial-state shifts to the mean of that element's atoms there.", "binding_energy_eV": {"Hf 4f7/2": {"r²SCAN": 21.57, "HSE06": 21.54, "PBEsol": 21.24}, "O 1s": {"r²SCAN": 535.48, "HSE06": 535.48, "PBEsol": 535.65}}, "standard_deviation_of_those_atoms'_levels_in_r²SCAN_eV": {"Hf": 0.1, "O": 0.33}, "electronic_permittivity_in_the_slab's_middle_in_r²SCAN": 4.6, "change_of_the_vacuum_level_from_the_clean_face's_in_r²SCAN_eV": -0.03}, "lines": [{"line": "Ga 2p3/2", "atom": "Ga1", "which_is": "Ga in GaEt3, bonded to 3 C, and to O of the surface", "atoms_like_it_with_itself": 1, "bond_lengths_ang": {"C": [1.98, 2.0, 2.08], "surface O": [1.94]}, "height_over_the_clean_face's_outermost_heavy_atom_ang": 1.8, "binding_energy_eV": {"r²SCAN": 1121.08, "HSE06": 1121.07, "PBEsol": 1120.99}, "shifts": [{"from": "free GaEt3's Ga bonded to 3 C", "eV": {"r²SCAN": -1.68, "HSE06": -1.69, "PBEsol": -1.68}, "initial-state_part_in_r²SCAN_eV": -0.52, "final-state_part_in_r²SCAN_eV": -1.16}], "in_r²SCAN": {"bader_charge_without_and_with_the_hole_e": [1.36, 1.64], "species'_gain_of_bader_electrons_with_the_hole": 0.19, "correction_for_the_hole's_images_already_included_eV": 2.66}}, {"line": "C 1s", "atom": "C2", "which_is": "C in GaEt3, bonded to 2 H, C and Ga, and to Hf of the surface", "atoms_like_it_with_itself": 1, "bond_lengths_ang": {"H": [1.1, 1.11], "C": [1.53], "Ga": [2.08], "surface Hf": [2.78]}, "height_over_the_clean_face's_outermost_heavy_atom_ang": 1.8, "binding_energy_eV": {"r²SCAN": 288.74, "HSE06": 288.78, "PBEsol": 288.86}, "shifts": [{"from": "free GaEt3's C bonded to 2 H, C and Ga", "eV": {"r²SCAN": -0.75, "HSE06": -0.74, "PBEsol": -0.75}, "initial-state_part_in_r²SCAN_eV": 0.53, "final-state_part_in_r²SCAN_eV": -1.28}], "in_r²SCAN": {"bader_charge_without_and_with_the_hole_e": [-0.43, -1.19], "species'_gain_of_bader_electrons_with_the_hole": 0.16, "correction_for_the_hole's_images_already_included_eV": 2.66}}, {"line": "C 1s", "atom": "C3", "which_is": "C in GaEt3, bonded to 2 H, C and Ga", "atoms_like_it_with_itself": 1, "bond_lengths_ang": {"H": [1.09, 1.1], "C": [1.53], "Ga": [1.98]}, "height_over_the_clean_face's_outermost_heavy_atom_ang": 2.9, "binding_energy_eV": {"r²SCAN": 288.34, "HSE06": 288.34, "PBEsol": 288.46}, "shifts": [{"from": "free GaEt3's C bonded to 2 H, C and Ga", "eV": {"r²SCAN": -1.14, "HSE06": -1.18, "PBEsol": -1.15}, "initial-state_part_in_r²SCAN_eV": -0.16, "final-state_part_in_r²SCAN_eV": -0.98}], "in_r²SCAN": {"bader_charge_without_and_with_the_hole_e": [-0.32, -1.14], "species'_gain_of_bader_electrons_with_the_hole": 0.12, "correction_for_the_hole's_images_already_included_eV": 2.81}}, {"line": "C 1s", "atom": "C4", "which_is": "C in GaEt3, bonded to 2 H, C and Ga", "atoms_like_it_with_itself": 1, "bond_lengths_ang": {"H": [1.09, 1.1], "C": [1.53], "Ga": [2.0]}, "height_over_the_clean_face's_outermost_heavy_atom_ang": 1.9, "binding_energy_eV": {"r²SCAN": 288.71, "HSE06": 288.72, "PBEsol": 288.79}, "shifts": [{"from": "free GaEt3's C bonded to 2 H, C and Ga", "eV": {"r²SCAN": -0.78, "HSE06": -0.79, "PBEsol": -0.81}, "initial-state_part_in_r²SCAN_eV": 0.39, "final-state_part_in_r²SCAN_eV": -1.17}], "in_r²SCAN": {"bader_charge_without_and_with_the_hole_e": [-0.27, -1.12], "species'_gain_of_bader_electrons_with_the_hole": 0.13, "correction_for_the_hole's_images_already_included_eV": 2.67}}, {"line": "C 1s", "atom": "C5", "which_is": "C in GaEt3, bonded to 3 H and C", "atoms_like_it_with_itself": 2, "bond_lengths_ang": {"H": [1.09, 1.09, 1.1], "C": [1.53]}, "height_over_the_clean_face's_outermost_heavy_atom_ang": 2.2, "binding_energy_eV": {"r²SCAN": 289.28, "HSE06": 289.27, "PBEsol": 289.27}, "shifts": [{"from": "free GaEt3's C bonded to 3 H and C", "eV": {"r²SCAN": -1.04, "HSE06": -1.06, "PBEsol": -1.07}, "initial-state_part_in_r²SCAN_eV": 0.14, "final-state_part_in_r²SCAN_eV": -1.18}], "in_r²SCAN": {"bader_charge_without_and_with_the_hole_e": [0.05, -1.08], "species'_gain_of_bader_electrons_with_the_hole": 0.09, "range_of_the_like_atoms'_initial-state_shifts_from_this_one_eV": [0.0, 0.08], "correction_for_the_hole's_images_already_included_eV": 2.72}}, {"line": "C 1s", "atom": "C6", "which_is": "C in GaEt3, bonded to 3 H and C", "atoms_like_it_with_itself": 1, "bond_lengths_ang": {"H": [1.09, 1.1, 1.1], "C": [1.53]}, "height_over_the_clean_face's_outermost_heavy_atom_ang": 1.8, "binding_energy_eV": {"r²SCAN": 289.72, "HSE06": 289.73, "PBEsol": 289.69}, "shifts": [{"from": "free GaEt3's C bonded to 3 H and C", "eV": {"r²SCAN": -0.6, "HSE06": -0.61, "PBEsol": -0.65}, "initial-state_part_in_r²SCAN_eV": 0.67, "final-state_part_in_r²SCAN_eV": -1.27}], "in_r²SCAN": {"bader_charge_without_and_with_the_hole_e": [0.06, -1.1], "species'_gain_of_bader_electrons_with_the_hole": 0.11, "correction_for_the_hole's_images_already_included_eV": 2.66}}, {"line": "Hf 4f7/2", "atom": "Hf7", "which_is": "surface Hf bonded to 6 O and H, and to C of the species", "atoms_like_it_with_itself": 1, "bond_lengths_ang": {"O": [2.03, 2.06, 2.11, 2.21, 2.23, 2.26], "H": [2.35], "species C": [2.78]}, "height_over_the_clean_face's_outermost_heavy_atom_ang": -0.8, "binding_energy_eV": {"r²SCAN": 21.62, "HSE06": 21.63, "PBEsol": 21.26}, "shifts": [{"from": "the substrate's own line", "eV": {"r²SCAN": 0.05, "HSE06": 0.09, "PBEsol": 0.02}, "initial-state_part_in_r²SCAN_eV": 0.07, "final-state_part_in_r²SCAN_eV": -0.02}], "in_r²SCAN": {"bader_charge_without_and_with_the_hole_e": [2.64, 2.73], "correction_for_the_hole's_images_already_included_eV": 2.37}}, {"line": "O 1s", "atom": "O8", "which_is": "surface O bonded to 2 Hf, and to Ga of the species", "atoms_like_it_with_itself": 1, "bond_lengths_ang": {"Hf": [2.01, 2.06], "species Ga": [1.94]}, "height_over_the_clean_face's_outermost_heavy_atom_ang": 0.0, "binding_energy_eV": {"r²SCAN": 534.88, "HSE06": 534.84, "PBEsol": 535.06}, "shifts": [{"from": "the substrate's own line", "eV": {"r²SCAN": -0.6, "HSE06": -0.64, "PBEsol": -0.59}, "initial-state_part_in_r²SCAN_eV": -0.75, "final-state_part_in_r²SCAN_eV": 0.15}], "in_r²SCAN": {"bader_charge_without_and_with_the_hole_e": [-1.28, -0.78], "correction_for_the_hole's_images_already_included_eV": 2.43}}], "agreement_of_the_functionals": {"shifts_whose_sign_they_agree_on": 7, "shifts_whose_sign_they_disagree_on": 0, "other_shifts_within_0.1_eV_of_zero_in_one_or_more": 1, "their_mean_span": "0.04 eV, or 5% of the shifts' mean size"}, "clean_face's_top_atoms'_binding_energies_in_r²SCAN_eV": ["O bonded to 2 Hf, 0.0 Å deep: 534.35", "Hf bonded to 6 O, 1.4 Å deep: 21.67", "O bonded to 3 Hf, 0.5 Å deep: 535.17", "Hf bonded to 7 O, 1.4 Å deep: 21.33", "O bonded to 4 Hf, 2.2 Å deep: 535.37", "O bonded to 3 Hf, 1.0 Å deep: 535.04", "O bonded to 3 Hf, 2.5 Å deep: 535.28"], "structure": {"about": "In Å, with z along the outward normal. The atoms with lines are numbered, and the rest of the species and the slab's nearest atoms follow.", "cell_ang": [[11.87, 0.0, 0.0], [-4.945, 11.033, 0.0], [0.0, 0.0, 23.0]], "atoms": ["Ga1 0.00 0.00 0.00", "C2 -1.73 1.14 0.03", "C3 1.45 0.84 1.07", "C4 -0.28 -1.98 0.11", "C5 2.12 1.99 0.33", "C6 1.02 -2.78 -0.04", "Hf7 -1.08 1.22 -2.67", "O8 0.55 0.28 -1.84", "H 0.85 -3.85 -0.20", "H 1.64 -2.40 -0.86", "H 1.64 -2.69 0.85", "H -0.76 -2.26 1.06", "H -1.02 -2.28 -0.65", "H 1.42 2.80 0.12", "H 2.96 2.43 0.89", "H 2.52 1.65 -0.63", "H 2.19 0.07 1.30", "H 1.06 1.17 2.03", "C -1.57 2.50 0.72", "H -1.05 2.39 1.67", "H -0.98 3.19 0.11", "H -2.53 2.98 0.92", "H -2.48 1.25 -0.78", "H -2.29 0.46 0.69", "Hf 1.60 -0.52 -3.35", "O -0.11 0.47 -4.29", "O 0.24 2.86 -2.72", "O -2.88 1.30 -3.96", "O -2.19 3.13 -2.32", "O -2.23 -0.70 -2.43", "Hf -1.65 -2.72 -2.99", "O 0.35 -2.14 -3.12", "O 4.04 3.01 -2.40", "Hf 1.49 -3.94 -3.26", "O -0.41 -4.46 -2.74", "O -8.45 -0.59 -2.29", "O 2.58 1.41 -3.77", "O 3.37 -4.35 -2.39", "O -2.85 -4.28 -2.28", "Hf 2.15 3.40 -3.25", "Hf -7.25 0.95 -2.99", "O 2.72 -2.37 -3.98", "Hf -4.11 -0.27 -3.28", "Hf -0.99 4.65 -2.99", "Hf 4.58 -2.48 -2.72", "Hf -4.05 3.20 -3.27", "O -5.23 1.52 -2.99"]}, "run_times": ["the ground state of a slab in VASP, in PBEsol and then r²SCAN and then HSE06, with its answer to a field (130 atoms): 2,602 s on 16 vCPUs (Intel Xeon).", "a core hole of a slab in VASP, in PBEsol and then r²SCAN and then HSE06, 8 runs (130 atoms): 1,774 to 3,398 s each on 16 vCPUs (AMD EPYC, Intel Xeon)."]}